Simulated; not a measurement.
{"formula": "SiSe2", "space_group": "P2_1/c", "property": "point defect", "of": {"defect": "B on Si's site", "site": ["Si", "4e", 0.3649, 0.1951, 0.3578]}, "method": {"name": "HSE06 supercell at one k-point, with the atoms held where r²SCAN+rVV10 left them after a search in PBEsol, and corrected for its size", "program": "VASP 6.6.1, with our DFT code for the band gap and the permittivities, and pydefect 0.10.1 for the correction", "known_error": "Only two deep acceptors' levels were checked, which were 0.06 and 0.13 eV deeper than measured; it binds localised holes less deeply than our study in r²SCAN, by up to 2 eV in the widest gaps."}, "notes": ["This B has no valence electron left to give once the defect's charge is −1, so at +1 the further holes are on the host's atoms, some of which may have formed a new bond. Only the nearest neighbours are listed, so longer bonds may be left out.", "The remaining notes are on the crystal's structure and ground state.", "The gap in r²SCAN+rVV10 is typically 20 to 30% too narrow, by our tests."], "caution": "Some of these results are doubtful; see the notes after them.", "values": {"host_band_gap_eV": 3.24, "stable_charges": [1, 0, -1], "transition_levels": [{"charges": "+1/0", "above_valence_band_eV": 0.4, "below_conduction_band_eV": 2.85}, {"charges": "0/-1", "above_valence_band_eV": 0.84, "below_conduction_band_eV": 2.41}]}, "structure": {"cell": {"a": 6.302, "b": 16.984, "c": 6.173, "beta": 100.23}, "sites": [["Si", "4e", 0.1231, 0.0644, 0.1221], ["Si", "4e", 0.3649, 0.1951, 0.3578], ["Se", "4e", 0.0084, 0.0488, 0.7524], ["Se", "4e", -0.0024, 0.6809, 0.2584], ["Se", "4e", 0.4929, 0.1918, 0.7288], ["Se", "4e", 0.4856, 0.0778, 0.2434]], "relaxed_in": "r²SCAN+rVV10", "starting_structure": "a calculated one from the Materials Cloud three-dimensional crystals database, as copied in the data set Massive Atomic Diversity"}, "ground_state": {"method": "r²SCAN+rVV10", "program": "our DFT code", "energy_above_hull_meV_per_atom": 0, "magnetic_order": "none"}, "notes_on_the_results": {"notes": ["Charges from +1 to −1 were calculated, in a supercell of 72 atoms whose images lie 9.6 Å apart. There, at one mean-value k-point, away from Γ, VASP relaxed eight defect structures with PBEsol, and then, with r²SCAN+rVV10, the best at each charge that the defect held. A relaxation stops, often at its first step in the second functional, once it is predicted to gain under 4 meV more in the first or 8 meV in the second, and that gain is counted. One that runs out of steps may have up to 50 meV left. The size correction (after Kumagai and Oba) uses a static permittivity of 5.0 to 7.2 by axis. Of two sites it is on the one that is lowest at a charge of −1, by 0.16 eV in PBEsol. Its other charges were started only there, and on another site its levels may differ.", "VASP then ran HSE06 on four of the defect's structures and on the perfect cell, with the atoms held. Those are the states that were stable in r²SCAN or might become so, and the hybrid hasn't tested any other charge. The valence-band top is the perfect cell's highest level, moved by r²SCAN's step from its k-point to the true top, and the gap of 3.2 eV is HSE06's by our DFT code.", "As the Fermi level rises through the gap, the defect's charge goes from +1 to 0, then −1. (+1/0) lies 0.40 eV above the valence-band top and 2.85 eV below the conduction-band bottom. (0/−1) lies 0.84 eV above the valence-band top and 2.41 eV below the conduction-band bottom.", "Counting from the valence-band top, the study from r²SCAN+rVV10's energies, in the same gap, has (+1/0) unsettled at 0.01 eV; (0/−1) at 1.09 eV. That study's energy at a charge of 0 isn't plain r²SCAN's, whose self-interaction tends to spread a carrier. The trapped hole's energy is taken from its orbital, as calculated in the same structure without that carrier.", "At a charge of −1, it has 4 Se at 2.08 Å, where Si had 4 Se at 2.29 Å. At a charge of 0, with one unpaired electron and 80% of the atoms' spin on two Se, it has 4 Se at 2.05 to 2.09 Å, where Si had 4 Se at 2.29 Å. At a charge of +1, it has 4 Se at 1.98 to 2.13 Å, where Si had 4 Se at 2.29 Å, and lies 0.6 Å off the site, and one Se atom has moved 0.9 Å towards the defect's site.", "With self-interaction taken out, the study in r²SCAN traps a hole 1.09 eV from the valence-band top, at a charge of 0. Methods can differ by half an eV or more on such a carrier, even on one structure.", "HSE06 often makes so wide a gap too narrow, by a few tenths of an eV or, in the widest, by over 2 eV, so levels may lie further from one edge or both than is given, and one just inside the true gap may be missed."]}, "run_times": {"this_property": ["Our DFT code, r²SCAN single point, 2 runs (24 atoms): 21 s (16 k-points) and 58 s (64 k-points) on 4 vCPUs (Intel Xeon 6975P-C).", "Our DFT code, r²SCAN single point with band energies, 4 runs (24 atoms): from 17 s (30 k-points, bands at 4 k-points) to 80 s (16 k-points, bands at 30 k-points) on 4 vCPUs, summing to 3.1 min.", "Our DFT code, HSE06 single point with band energies (24 atoms, 16 k-points, bands at 2 k-points): 3.0 min on 32 vCPUs (AMD EPYC).", "Our DFT code, r²SCAN DFPT Γ-point phonons, permittivity and Born charges with their ground state (24 atoms, 30 k-points, further k-points of its own for the field's response): 8 s on one H100 GPU.", "pydefect, finite-size charge corrections, 16 runs: 2 to 6 s each on 4 vCPUs, summing to 47 s.", "Its runs, timed or not, include those on the perfect crystal, and the semilocal search for the defect's structures."]}}